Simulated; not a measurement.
{"formula": "HfTi4In", "space_group": "Cmmm", "property": "Bader charges", "method": {"name": "r²SCAN, with Bader's analysis of the density", "program": "our DFT code", "known_error": "In our tests on over 100 crystals, our DFT code's and VASP's mean charges of an element differed by 0.01 e in the median, and by about 0.3 e at most, in perchlorates, where our DFT code's match a calculation with all the electrons."}, "notes": ["Sites are numbered by element in the order of the structure's list, and are given only where an element's atoms differ by 0.05 e or more.", "A Bader charge is not an oxidation state: in a salt it's usually smaller, and in an alloy it also counts how the atoms share the space.", "Our own script averages the atoms' charges, and gives any maximum of the density on a bond between two like atoms of a non-metal or metalloid to those atoms.", "Electrons between the atoms, as in an electride, count as an atom's unless the density has a maximum there.", "The values leave out spin–orbit coupling.", "The remaining notes are on the crystal's structure and ground state.", "r²SCAN can give a metal moments that are too large, or that the real one lacks, and can choose the wrong order."], "structure": {"cell": {"a": 4.371, "b": 12.205, "c": 4.227}, "sites": [["Hf", "2a", 0, 0, 0], ["Ti", "4i", 0, 0.3232, 0], ["Ti", "4j", 0, 0.171, 0.5], ["In", "2c", 0.5, 0, 0.5]], "relaxed_in": "r²SCAN", "starting_structure": "a calculated one from the Alexandria database"}, "values": {"mean_charges_e": {"Hf": 0.21, "Ti": 0.31, "In": -1.45}, "charges_of_unlike_sites_e": {"Ti1": 0.26, "Ti2": 0.36}, "mean_basin_volumes_Å3": {"Hf": 21.2, "Ti": 16.2, "In": 26.9}}, "ground_state": {"method": "r²SCAN", "program": "our DFT code", "energy_above_hull_meV_per_atom": 45, "magnetic_order": "antiferromagnetic"}, "notes_on_the_results": {"notes": ["The remaining notes are on the crystal's structure and ground state.", "The crystal's relaxation began in space group C2/m with 6 atoms in the primitive cell, and ended within 0.03 Å of the higher symmetry of space group Cmmm."]}, "run_times": {"this_property": ["Our DFT code, r²SCAN single point with Bader charges (6 atoms, 864 k-points, spin-polarised): 58 s on 16 vCPUs (AMD EPYC)."]}}